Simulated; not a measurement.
{"step": "Co(iPr-amd)2* + H* → Co(iPr-amd)* + HiPr-amd*", "abbreviations": {"HiPr-amd": "N,N'-diisopropylacetamidine, C8H18N2", "iPr-amd": "N,N'-diisopropylacetamidinate, C8H17N2"}, "face": "CoSi₂(111)", "about": "Part of a network of reactions for the thermal atomic layer deposition of CoSi2 on itself. The slab was cut from the crystal at rev-vdW-DF2's lattice (a = 5.349 Å), and is 10.7 Å thick, with its lowest 50% of atoms held and Si outermost. In rev-vdW-DF2 it had the lowest surface energy of 18 endings of 9 low-index faces that aren't polar, each in its smallest cell, at chemical potentials midway between those of the film's equilibria with its two neighbouring solids. In rev-vdW-DF2's tests of this slab with Cl, CO and an adatom, a finer k-mesh than the energies' moved an energy of adsorption by up to 0.02 eV (1.6%), a wider cell (where the site was the same) by 0.01 eV (1.2%), and more held layers by 0.09 eV (7.5%), where the percentages are of those energies' mean size.", "method": "Plane-wave PAW DFT in our DFT code. rev-vdW-DF2 made the structures and vibrations, from starts that learned potentials proposed, and r²SCAN+rVV10, optB88-vdW and RPBE are single points on those structures. optB88-vdW is close kin to rev-vdW-DF2, so their agreement shows little, and RPBE has no dispersion, so it binds large fragments too weakly. A star marks what is adsorbed. Each fragment is alone in its cell on a clean face, where a film that grows is crowded and rough. Energies are electronic, with no zero-point energy unless they say so. The slab is Co48Si96, with its lowest 72 atoms held, in a cell of 1.49 nm² by 30 Å, with a dipole correction. Its k-mesh is 2×2 shifted for structures and 3×3 shifted for energies, which are extrapolated from a Gaussian smearing of 0.2 eV. Each energy had a search for lower electronic states. rev-vdW-DF2's also tested for a magnet, and the other methods have spin only where it found one. Wavenumbers are with the slab held still, so by the reduced mass the stretch of a bond to one of its atoms is too low, by up to about half where that atom is much the lighter. Reactants and products are each at their lowest found, and apart, from runs that aren't among those timed here. For a metal complex that any cycle doses, a whole silane, H2, O2, O3 and N2O, that is only among the forms in which it lands from the gas. Atoms count as bonded within 1.22 times the sum of their covalent radii plus 0.1 Å, and hollows of different stacking aren't told apart.", "search": "The learned potential PET-MAD began 64 scans, and refined the lowest, which it also tried at 24 other places. Another learned potential climbed from 32 copies of the lowest tops. A second search began from a low pose of Co(iPr-amd)2* that DFT had relaxed. DFT tried 4 of the lowest paths, and a lower one may exist. Moves between sites and conformers are taken to be faster than the step. One calculator jumped between all these structures, which is the likely cause of any warning on its trajectory's energy.", "known_errors": ["Against 15 barriers of small molecules on Ru, Rh, Ir and NiAl, derived from measurements (three are those of functionals that match molecular beams, one of them RPBE), the mean absolute error was 0.41 eV (46% of the mean size) in rev-vdW-DF2, 0.50 (55%) in r²SCAN+rVV10, 0.35 (39%) in optB88-vdW and 0.16 (18%) in RPBE. On average rev-vdW-DF2 put the 7 from the gas 0.56 eV (77%) too low, the 5 splittings on the surface 0.29 eV (31%) too low and the 3 recombinations 0.28 eV (22%) too high. In rev-vdW-DF2, 29 differences between them of over 0.2 eV (0.87 on average) were 58% off, and 86% had the right sign. So rev-vdW-DF2 missed our pass mark (0.2 eV and 25%, with differences under 50% off and 85% right in sign). RPBE met it. Trends between faces are barely tested. No measured case had a halogen, a precursor or a large ligand, or was on Mo or a silicide.", "In all 26 whole reactions that were checked against tabulated enthalpies (of metal halides, carbonyls and RuO₄), all four methods put the way from the gaseous precursor to the film too far uphill, by a mean 1.6 to 1.9 eV a molecule (47% to 57% of the mean size). Their spread doesn't show this error, and how it's shared among the steps is unknown.", "A random 162 steps were searched again on PET-MAD alone, about three times as hard and from another seed. In rev-vdW-DF2 its top was over 0.1 eV lower (about 14% of a typical barrier) in 24, and that much higher in 11. Only 10 of the lower ones were converged saddles that lead to the products, and those were at most 0.5 eV lower.", "As a test of the program alone, VASP made r²SCAN+rVV10 single points on the same structures for 1099 steps of smaller fragments without spin. Its barriers differed from our DFT code's by a mean 0.004 eV (0.6% of their mean size), and by at most 0.03."], "outcome": "The top is a saddle that was converged on DFT's forces, with a negative curvature along its mode. DFT relaxations from its two sides gave the structures before and after it. Those could stop at 0.05 eV/Å, so either may be a shelf and no true minimum. It's the highest point of a path of several stages, not all of which DFT followed.", "reaction_energy_eV": {"rev-vdW-DF2": -2.13, "r²SCAN+rVV10": -1.55, "optB88-vdW": -1.94, "RPBE": -2.86, "range": "1.31 eV, 62% of their mean size (0.58 eV without RPBE)", "signs": "agree"}, "in_rev-vdW-DF2": {"apart": {"Co(iPr-amd)2*": "Co to 1 Co and 1 Si; N to 1 Si (×2)", "H*": "H to 1 Co and 1 Si", "Co(iPr-amd)*": "Co to 3 Co and 4 Si; N to 1 Si", "HiPr-amd*": "N to 1 Si"}, "along_the_path": {"before": {"eV_against_the_top_on_the_structures_mesh": -0.96, "parting_Co1–N18_Å": 1.94, "forming_N18–H56_Å": 2.53, "bonded": "Co to 1 Co and 2 Si; N to 1 Co and 1 Si; N to 1 Si; H to 1 Co and 1 Si"}, "top": {"eV_against_the_top_on_the_structures_mesh": 0.0, "parting_Co1–N18_Å": 2.03, "forming_N18–H56_Å": 1.38, "bonded": "Co to 1 Co and 2 Si; N to 1 Co and 1 Si; N to 1 Si"}, "after": {"eV_against_the_top_on_the_structures_mesh": -0.44, "parting_Co1–N18_Å": 2.11, "forming_N18–H56_Å": 1.05, "bonded": "Co to 1 Co and 2 Si; C to 1 Co; N to 1 Co and 1 Si; N to 1 Si"}}, "at_the_top": {"bonds_to_the_slab_Å": {"Co1–Si(s)": [2.37, 2.67], "Co1–Co(s)": [2.48], "N7–Si(s)": [1.89], "N7–Co(s)": [2.04], "N34–Si(s)": [1.9]}, "own_bonds_Å": {"C2–C6": 1.52, "C6–N7": 1.4, "N7–C8": 1.51, "C8–C10": 1.53, "C8–C14": 1.52, "Co1–N18": 2.03, "C6–N18": 1.41, "N18–C19": 1.51, "C19–C21": 1.53, "C19–C25": 1.53, "C29–C33": 1.5, "Co1–N34": 2.03, "C33–N34": 1.44, "N34–C35": 1.52, "C35–C37": 1.53, "C35–C41": 1.53, "Co1–N45": 2.15, "C33–N45": 1.29, "N45–C46": 1.49, "C46–C48": 1.53, "C46–C52": 1.53}, "bader_charge_e": -0.96, "bader_charges_e": {"Co1": 0.47, "C2": 0.02, "C6": 0.65, "N7": -1.31, "C8": 0.28, "C10": 0.02, "C14": 0.02, "N18": -0.96, "C19": 0.31, "C21": 0.02, "C25": 0.01, "C29": 0.01, "C33": 0.95, "N34": -1.27, "C35": 0.28, "C37": 0.01, "C41": 0.02, "N45": -1.12, "C46": 0.33, "C48": 0.02, "C52": 0.01}, "work_function_eV": {"clean": 5.15, "with_it": 3.25}, "d_band_centre_of_the_bonded_atoms_when_clean_eV": -1.25, "largest_move_of_a_slab_atom_Å": 0.38}}, "notes": ["Whatever has over nine atoms other than H is in a wider cell than the rest. Each energy is taken against its own cell's clean slab."], "run_times": ["a search for a fragment's poses with the learned potential PET-MAD (199 atoms): 2,814 s on 16 vCPUs (AMD EPYC).", "a search for a step's saddles with the learned potential PET-MAD, 2 runs (200 atoms): 6,683 to 10,907 s each on 16 vCPUs (AMD EPYC, Intel Xeon).", "rev-vdW-DF2 search for a saddle and its ends in our DFT code, with the learned potential PET-MAD choosing the steps, 2 runs (200 atoms): 11,540 to 23,110 s each on 16 vCPUs (AMD EPYC).", "rev-vdW-DF2 relaxation of a slab in our DFT code (144 atoms): 66 s on 16 vCPUs (AMD EPYC).", "rev-vdW-DF2 single point on a slab in our DFT code, with a search for lower electronic states, 2 runs (144 atoms): 41 to 635 s each on 16 vCPUs (AMD EPYC).", "r²SCAN+rVV10 single point on a slab in our DFT code, with a search for lower electronic states, 2 runs (144 to 200 atoms): 256 to 357 s each on 16 vCPUs (AMD EPYC).", "optB88-vdW single point on a slab in our DFT code, with a search for lower electronic states, 2 runs (144 to 200 atoms): 76 to 260 s each on 16 vCPUs (AMD EPYC, Intel Xeon).", "RPBE single point on a slab in our DFT code, with a search for lower electronic states, 2 runs (144 to 200 atoms): 65 to 107 s each on 16 vCPUs (AMD EPYC).", "searches for saddles and their ends with a learned potential, and not DFT (200 atoms): 42 s on one shared H100.", "rev-vdW-DF2 relaxation of a held top in our DFT code, with the learned potential PET-MAD choosing the steps (200 atoms): 295 s on 16 vCPUs (AMD EPYC).", "rev-vdW-DF2 single point on a slab in our DFT code, with a search for lower electronic states (200 atoms): 1,416 s on 32 vCPUs (Intel Xeon).", "a run of our DFT code that needed more memory, 3 runs (200 atoms): 1,348 to 2,742 s each on 16 vCPUs (AMD EPYC, Intel Xeon).", "rev-vdW-DF2 force constants of an adsorbate by finite differences in our DFT code, 3 runs (200 atoms): 1,404 to 4,174 s each on 32 vCPUs (AMD EPYC, Intel Xeon).", "rev-vdW-DF2 force constants of an adsorbate by finite differences in our DFT code, 7 runs (200 atoms): 2,215 to 3,901 s each on 16 vCPUs (AMD EPYC, Intel Xeon)."]}